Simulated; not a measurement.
{"reaction": "RhCp(CO)2 → Rh(CO)2 + Cp", "what": "Loss of Cp from dicarbonyl(cyclopentadienyl)rhodium as a radical, in the gas", "ligands": {"Cp": "cyclopentadienyl", "CO": "carbonyl"}, "about": "Each species is calculated as one uncharged molecule in vacuum, in its lowest form found, whatever its form in a real solid, liquid or vapour. Molecules are chosen to fill series, and some have never been made.", "series": ["Loss of Cp from MCp(CO)2 as a radical, in the gas", "Loss of X from Rh(CO)2X as a radical, in the gas"], "method": {"program": "The DFT code, in Gaussian basis sets, with all electrons and scalar relativity (X2C).", "structures": "Shapes, conformers and spins were searched with the learned potential OrbMol-v2. The lowest few of each spin were then relaxed in PBE0-D3(BJ), which also gave the harmonic vibrations. That used x2c-TZVPPall on C and H, and the energies' basis on other atoms.", "energies": "Single points on those structures, each with a search for lower electronic states, in x2c-TZVPPall (quadruple zeta from K on) with added diffuse functions, and with no counterpoise correction. Open shells are unrestricted, and so is a singlet where that lowers it. Each species has the spin that is lowest in ωB97M-V, which is the main method. ωB97M(2) is a double hybrid. Its second-order term can fail badly for a partly filled d shell, above all in the first row.", "CCSD(T)": "On restricted Hartree–Fock orbitals, in x2c-TZVPPall, plus MP2's change on going to x2c-QZVPPall with added diffuse functions. Hf to Hg instead have cc-pwCVTZ-PP and cc-pwCVQZ-PP, with core potentials. The valence is correlated, with any shells just under it, and the rest is frozen. It isn't extrapolated to a complete basis.", "thermal_terms": "An ideal gas at 1 bar, of rigid rotors with PBE0-D3(BJ)'s unscaled harmonic vibrations. The entropy of modes under about 100 cm⁻¹ is damped by Grimme's formula. Only one conformer counts, so entropies and free energies of floppy molecules are rough. All the methods share these terms, and the spin–orbit shift.", "charges_and_bond_orders": "Intrinsic charges and spin populations come from the DFT code's own form of intrinsic atomic orbitals, and bond orders are Wiberg–Mayer indices in similar orbitals.", "spin_orbit_coupling": "Its shift is that of self-consistent two-component PBE0, in a triple-zeta basis with spin–orbit core potentials on heavy atoms. A light degenerate radical has its first-order lowering instead, and a free F, Cl or Br atom has its hydride's shift plus that lowering (an atom's from the DFT code's built-in PBE atom)."}, "check_against_measurements": "This reaction counts as unchecked, as the check had too few cases like it. On 30 measured transition metals' bond enthalpies (nearly all to F, Cl or methyl, and none of them to Zr or Hf), ωB97M-V is off by a mean of 18 kJ/mol (4.8%), and passes the marks that were set beforehand.", "check_of_the_search": "Of 139 random reactions that were searched again, with 2.5 times the effort and other random starts, 0 of 263 species and 2 of 32 saddles came out over 4 kJ/mol lower. The largest fall in a barrier was 41 kJ/mol (13%). The reaction enthalpies moved by a mean of 0.1 kJ/mol (0.04%). That leaves out 1 whose repeat hadn't ended.", "doubts": ["Some of these results are doubtful; see the notes after them."], "products_less_reactants": {"enthalpy_at_298_K_kJ_per_mol": {"ωB97M-V": 368.8, "PBE0-D3(BJ)": 363.7, "r²SCAN-D4": 364.7, "ωB97M(2)": 412.7, "CCSD(T)": 394.9}, "agreement": "The 5 values agree on its sign. They span 49 kJ/mol, or 13% of ωB97M-V's.", "its_parts_kJ_per_mol": {"ωB97M-V electronic energy": 384.9, "spin–orbit shift": -0.2, "PBE0-D3(BJ) zero-point energy": -20.8, "heating to 298 K": 4.9}, "PBE0-D3(BJ)_entropy_at_298_K_J_per_mol_K": 205, "ωB97M-V_Gibbs_energy_at_1_bar_kJ_per_mol": {"298 K": 308, "500 K": 265, "700 K": 224}, "D3(BJ)_dispersion's_part_of_PBE0's_value_kJ_per_mol": 13.7}, "the_broken_bond_in_PBE0-D3(BJ)": {"ligand": "Cp", "binds": "by 5 of its 5 possible donor atoms", "distances_Å": {"Rh–C": [2.235, 2.237, 2.286, 2.288, 2.288]}, "sum_of_those_bonds'_orders": 0.95, "ligand's_intrinsic_charge_e": -0.37, "ligand's_Bader_charge_e": -0.19, "electronic_energy_to_part_the_unrelaxed_fragments_kJ_per_mol": 416, "their_relaxation_afterwards_kJ_per_mol": {"the rest": -24, "the ligand": -11}}, "ceilings_on_the_rate": {"method": "A rough ceiling, as no path was searched: the equilibrium constant, times the rate at which the two products would rejoin if every collision of hard spheres 5 Å across did so, and at most kT/h. A barrier to rejoining, a change of spin or the need to line up makes the real rate lower, perhaps by powers of ten. It's the forward rate alone, in the high-pressure limit, so a small molecule at a reactor's pressure can be far slower, and a surface far faster. The rates aren't checked against measurements, and an error of 10 kJ/mol changes one 8-fold at 300 °C. The methods share their entropies, whose error can be tenfold too, and isn't in the spread.", "200 °C": {"log10_of_the_rate_per_s": {"PBE0-D3(BJ)": -19.6, "r²SCAN-D4": -19.7, "ωB97M(2)": -25.0, "CCSD(T)": -23.1}, "spread_across_methods_in_powers_of_ten": 5.4, "in_ωB97M-V": {"set_by": "the products' parting", "ΔH_kJ_per_mol": 369, "log10_of_the_prefactor_of_exp(−ΔH/RT)_per_s": 20.5}}, "300 °C": {"log10_of_the_rate_per_s": {"PBE0-D3(BJ)": -12.6, "r²SCAN-D4": -12.7, "ωB97M(2)": -17.1, "CCSD(T)": -15.5}, "spread_across_methods_in_powers_of_ten": 4.5, "in_ωB97M-V": {"set_by": "the products' parting", "ΔH_kJ_per_mol": 368, "log10_of_the_prefactor_of_exp(−ΔH/RT)_per_s": 20.5}}, "400 °C": {"log10_of_the_rate_per_s": {"PBE0-D3(BJ)": -7.7, "r²SCAN-D4": -7.8, "ωB97M(2)": -11.5, "CCSD(T)": -10.1}, "spread_across_methods_in_powers_of_ten": 3.8, "in_ωB97M-V": {"set_by": "the products' parting", "ΔH_kJ_per_mol": 367, "log10_of_the_prefactor_of_exp(−ΔH/RT)_per_s": 20.4}}}, "species": [{"species": "RhCp(CO)2", "name": "dicarbonyl(cyclopentadienyl)rhodium", "formula": "C7H5O2Rh", "spin": "singlet", "spins_tried": ["singlet", "triplet"], "starts_relaxed": {"by the learned potential": 30, "by DFT, until clearly higher": 2}, "in_PBE0-D3(BJ)": {"bonds_to_the_centre": [{"ligand": "Cp", "count": 1, "binds": "by 5 of its 5 possible donor atoms", "distances_Å": {"Rh–C": [2.235, 2.237, 2.286, 2.288, 2.288]}, "sum_of_those_bonds'_orders": 0.95, "ligand's_intrinsic_charge_e": -0.37}, {"ligand": "CO", "count": 2, "distances_Å": {"Rh–C": 1.846}, "bond_order": 1.02, "relaxed_force_constant_N_per_m": 335, "ligand's_intrinsic_charge_e": -0.08}], "angles_degrees": {"C–Rh–C": [89], "C–Rh–Cp": [136]}, "centre's_charge_e": {"intrinsic": 0.55, "Bader": 0.47}, "dipole_moment_D": 2.77, "highest_filled_level_eV": -6.05, "orbital_gap_eV": 4.96, "zero_point_energy_kJ_per_mol": 266.1, "entropy_at_298_K_J_per_mol_K": 407, "strongest_harmonic_infrared_bands_[cm⁻¹,km/mol]": [[525, 51], [604, 31], [810, 79], [2085, 894], [2145, 893]], "atoms_Å": "Rh 0.000 0.000 0.000; C 1.302 -0.557 1.795; C -0.069 -0.631 2.143; C -0.682 -1.687 1.388; C 0.288 -2.209 0.524; C 1.506 -1.479 0.741; H 2.034 0.114 2.212; H -0.559 -0.041 2.902; H -1.710 -2.000 1.461; H 0.147 -3.001 -0.194; H 2.439 -1.658 0.231; C 0.555 0.410 -1.712; O 0.901 0.667 -2.769; C -1.216 1.383 -0.114; O -1.965 2.242 -0.185"}}, {"species": "Rh(CO)2", "name": "dicarbonylrhodium", "formula": "C2O2Rh", "spin": "doublet", "⟨S²⟩_in_ωB97M-V": 0.756, "starts_relaxed": {"by the learned potential": 16, "by DFT, until clearly higher": 6}, "in_PBE0-D3(BJ)": {"bonds_to_the_centre": [{"ligand": "CO", "count": 2, "distances_Å": {"Rh–C": 1.852}, "bond_order": 1.1, "relaxed_force_constant_N_per_m": 277, "ligand's_intrinsic_charge_e": -0.1}], "angles_degrees": {"C–Rh–C": [100]}, "centre's_charge_e": {"intrinsic": 0.19, "Bader": 0.28}, "centre's_intrinsic_spin_population": 0.61, "dipole_moment_D": 2.75, "highest_filled_level_eV": -6.34, "orbital_gap_eV": 3.27, "zero_point_energy_kJ_per_mol": 40.0, "entropy_at_298_K_J_per_mol_K": 326, "strongest_harmonic_infrared_bands_[cm⁻¹,km/mol]": [[301, 4], [458, 61], [483, 5], [2065, 1310], [2124, 434]], "atoms_Å": "Rh 0.000 0.000 0.000; C 1.160 1.246 -0.731; O 1.948 2.029 -0.992; C 0.567 0.034 1.763; O 1.051 0.195 2.785"}}, {"species": "Cp", "name": "cyclopentadienyl radical", "formula": "C5H5", "smiles": "[CH]1C=CC=C1", "spin": "doublet", "⟨S²⟩_in_ωB97M-V": 0.767}], "notes_on_the_results": {"doubts": ["ωB97M-V's reaction energy is 26 kJ/mol below CCSD(T)'s 411 (both electronic), so the main value is unsure.", "The reaction energy by ωB97M(2) lies 44 kJ/mol outside the range of ωB97M-V, PBE0-D3(BJ) and r²SCAN-D4. Either side may be wrong, as where one determinant describes a species badly."]}, "run_times": ["search over shapes, conformers and spins, with the learned potential OrbMol-v2, 3 runs (5 to 15 atoms): 16 to 115 s each on 4 vCPUs (AMD EPYC).", "PBE0-D3(BJ) relaxations and vibrations, in the DFT code (15 atoms): 252 s on 8 vCPUs (AMD EPYC).", "single points in four functionals, with PBE0's charges and bond orders, in the DFT code (15 atoms): 108 s on 8 vCPUs (AMD EPYC).", "PBE0-D3(BJ) relaxations and vibrations, in the DFT code, 2 runs (5 to 10 atoms): 28 to 636 s each on 4 vCPUs (AMD EPYC).", "single points in four functionals, with PBE0's charges and bond orders, in the DFT code, 2 runs (5 to 10 atoms): 54 to 73 s each on 4 vCPUs (AMD EPYC).", "PBE0 single points without and with spin–orbit coupling, in the DFT code (15 atoms): 9 s on 8 vCPUs (AMD EPYC).", "CCSD(T) in a triple-zeta basis, and MP2 in a quadruple-zeta one, in the DFT code (15 atoms): 462 s on 16 vCPUs (AMD EPYC).", "PBE0 single points without and with spin–orbit coupling, in the DFT code, 2 runs (5 to 10 atoms): 14 to 27 s each on 4 vCPUs (AMD EPYC).", "CCSD(T) in a triple-zeta basis, and MP2 in a quadruple-zeta one, in the DFT code, 2 runs (5 to 10 atoms): 66 to 133 s each on 8 vCPUs (AMD EPYC).", "PBE0-D3(BJ) single points of the two unrelaxed fragments, in the DFT code (5 atoms): 8 s on 4 vCPUs (AMD EPYC)."]}